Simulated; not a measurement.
{"formula": "Sc2HfAlC", "space_group": "P4/mmm", "property": "surface energy and work function", "of": {"face": "(1 0 1)", "terminations": ["half a plane of ScHf, with ScAlC at 1.58 Å beneath it as cut", "half a plane of ScHf, with ScAlC at 1.58 Å beneath it as cut"]}, "method": {"name": "r²SCAN on a slab", "program": "dft", "known_error": "In our r²SCAN tests, work functions were 0.2 eV too low on average and up to 0.7 (37 faces of 16 crystals), and five elements' mean surface energies within 21% of measurement; compounds' are untested."}, "notes": ["The surface stress is rough: in our test on one face of a metal, it went from 0.8 to 1.9 N/m with the mesh and the thickness.", "The cut leaves half of one plane on each side, and a face that ends in a whole plane can have very different values.", "The cut breaks 17.7 Sc–Hf (3.16 Å), 14.2 Sc–Al (3.16 Å), 7.1 Hf–Al (3.16 Å), 7.1 Sc–Sc (3.16 Å), 3.5 Hf–C (2.24 Å) and 3.5 Sc–C (2.23 Å) bonds per nm², for the two new faces together.", "The slab's two sides end in the same planes, but their atoms may lie differently, so its energy and stress are their means, and any pair of numbers has one for each.", "The slab is bare and stoichiometric. A learned potential (PET-OMat) chose its cut and starting positions, from which r²SCAN relaxed it, with its middle held. A reconstruction may have been missed, and no other thickness was tried.", "The values leave out spin–orbit coupling."], "values": {"mean_surface_energy_J_per_m2": 2.23, "work_function_eV": [3.17, 2.91], "mean_tensile_surface_stress_averaged_over_directions_N_per_m": 1.4, "outer_atoms_move_out_from_slab_middle_A": [{"Sc": -0.08, "Hf": -0.17}, {"Sc": -0.17, "Hf": -0.3}]}, "structure": {"cell": {"a": 4.466, "c": 4.481}, "sites": [["Sc", "2e", 0, 0.5, 0.5], ["Hf", "1a", 0, 0, 0], ["Al", "1c", 0.5, 0.5, 0], ["C", "1b", 0, 0, 0.5]], "relaxed_in": "r²SCAN", "starting_structure": "a calculated one from the Alexandria database", "slab": {"atoms": 50, "thickness_A": 15.8, "surface_cell": {"a": 4.47, "b": 12.65, "gamma": 90.0}}}, "ground_state": {"method": "r²SCAN", "program": "dft", "energy_above_hull_meV_per_atom": 31, "magnetic_order": "none"}, "notes_on_the_results": {"notes": ["Another cut of this face gives 2.32 J/m², as the mean of its two sides.", "Another cut of this face gives 2.33 J/m²."]}, "run_times": {"this_property": ["The learned potential PET-OMat, first guess at the structure, which DFT may not use (5 atoms): 8 s on 4 vCPUs (AMD EPYC).", "The learned potential PET-OMat, screening and relaxations of candidate slabs, 3 runs (at most 112 atoms): from 34 s (1 face) to 2.6 min (12 faces) on 16 vCPUs, summing to 3.8 min.", "r²SCAN relaxation in a fixed cell, 5 runs (cell with vacuum): from 23 s (15 atoms, 81 k-points, 5 steps) to 5.8 min (50 atoms, 27 k-points, 6 steps) on 16 vCPUs (Intel Xeon), summing to 9.5 min.", "r²SCAN single point, 6 runs: from 26 s (10 atoms, 1,323 k-points) to 4.5 min (50 atoms, 65 k-points, cell with vacuum) on 16 vCPUs (Intel Xeon), summing to 9.3 min.", "r²SCAN single point, 4 runs: from 33 s (5 atoms, 2,535 k-points) to 87 s (15 atoms, 169 k-points, cell with vacuum) on 4 vCPUs (Intel Xeon), summing to 3.9 min.", "Together these used 6.3 vCPU-hours.", "These runs were for 5 cuts of its faces together."]}}